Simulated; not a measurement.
{"formula": "YWFe6Co5", "space_group": "Imm2", "property": "magnetocrystalline anisotropy and orbital moments", "method": {"name": "r²SCAN with spin–orbit coupling, in the projected form, by second variation, summed by tetrahedra, without the spins' canting", "program": "dft", "known_error": "On 20 ferromagnetic metals in our tests, given their measured structures and orders, it had the measured easy direction for 16 and the anisotropy constant within a factor of two for 10, but another order can reverse its sign. r²SCAN has no unique form for spins that can tilt. On 60 random magnets with small cells, in the DFT code but with smearing, older PAW data and coarser k-meshes, the spin–orbit part in its multicollinear form, which we trust less, differed from the projected form's by a median of 21%, and had the other sign for 6."}, "notes": ["The anisotropy field is 2K/M, the magnetic hardness is √(K/μ₀M²), and the bound on the energy product is for a coercivity as large as that field.", "With so heavy an element, second variation can be a third off a self-consistent result.", "The anisotropy is for 0 K, and includes the dipolar energy. We haven't tested the orbital moments against measurements.", "An element's sites are numbered as they come in the structure.", "The remaining notes are on the crystal's structure and ground state.", "r²SCAN puts the magnetic metals Cr, Fe and Co too low in energy beside many of their compounds, so one that has been made can seem unstable, most of all where that element is among its competing phases.", "r²SCAN can give a metal moments that are too large, or that the real one lacks, and can choose the wrong order."], "structure": {"cell": {"a": 4.699, "b": 8.557, "c": 8.439}, "sites": [["Y", "2a", 0, 0, 0], ["W", "2a", 0, 0, 0.3742], ["Fe", "2b", 0, 0.5, 0.2743], ["Fe", "2b", 0, 0.5, 0.7265], ["Fe", "8e", 0.2496, 0.249, 0.7545], ["Co", "2a", 0, 0, 0.6572], ["Co", "4d", 0, 0.2698, 0.5068], ["Co", "4d", 0, 0.3642, 0.0042]], "relaxed_in": "r²SCAN", "starting_structure": "a calculated one from the Materials Project"}, "values": {"anisotropy_constant_MJ_per_m3": 1.05, "anisotropy_energy_meV_per_magnetic_atom": 0.1, "easy_axis": "a", "hard_axis": "c", "direction_is_clear_of_the_k_point_error": true, "anisotropy_field_T": 1.6, "magnetic_hardness_parameter": 0.71, "bound_on_the_energy_product_kJ_per_m3": 513, "spin_magnetisation_T": 1.61, "orbital_moments_μB": {"spins along a": {"Y": -0.016, "W": 0.089, "Fe1": 0.064, "Fe2": 0.063, "Fe3": 0.058, "Co1": 0.088, "Co2": 0.099, "Co3": 0.102}, "spins along b": {"Y": -0.009, "W": 0.067, "Fe1": 0.054, "Fe2": 0.084, "Fe3": 0.054, "Co1": 0.095, "Co2": 0.081, "Co3": 0.116}}}, "ground_state": {"method": "r²SCAN", "program": "dft", "energy_above_hull_meV_per_atom": 195, "magnetic_order": "ferromagnetic"}, "notes_on_the_results": {"notes": ["Spin–orbit coupling is added to the collinear state by second variation. In r²SCAN the spin moments within atomic spheres are Y −0.23, W −0.30, Fe1 2.92, Fe2 2.75, Fe3 2.67, Co1 1.73, Co2 1.83, Co3 2.04 μB. The magnetic atoms are taken to be those of Fe1, Fe2, Fe3, Co1, Co2 and Co3.", "The easiest direction is a. Spins along b cost 0.101 meV per magnetic atom more, and along c, the hardest, 0.131. The barrier between the first two is K = 1.05 MJ/m³, to within about 0.06 from the k-points and how they are summed.", "In meV per magnetic atom, the energy along b less that along a is made of +0.085 from spin–orbit coupling in second variation with smearing, +0.011 from removing the smearing and +0.005 from the dipolar fields between the atoms (without a sample's shape). Half the change in each element's spin–orbit energy is Y +0.005, W +0.058, Fe +0.010, Co +0.009. That splits what two elements cause together equally between them, and would add up to the first part if second order were exact.", "Orbital moments are means over a site's atoms, projected on orthogonalised (Löwdin) atomic orbitals, in second variation, and positive where parallel to the atom's spin.", "The dipolar part is summed over the spin density of the run without spin–orbit coupling. It leaves out each atom's field on itself, taking an atom to be all the points that lie nearest to it.", "In its projected form, r²SCAN sees the spin density only along the direction that is being tested, so a tilt of the spins away from that direction has no exchange field. Symmetry lets the spins cant when they lie along some of these directions. The projected form leaves out the energy of that canting, which can exceed the whole anisotropy, and reverse its sign.", "The finest k-mesh has 8,748 points. The directions' energies are summed on it by tetrahedra, which have no smearing but converge more slowly with the k-mesh. The density, the spin and orbital moments and the elements' shares have a Gaussian smearing of 0.1 eV. The PAW data and the cutoff, of 561 eV, are the defaults of the DFT code."]}, "run_times": {"this_property": ["r²SCAN single point (13 atoms, 324 k-points, spin-polarised): 42 s on 8 vCPUs (Intel Xeon).", "NumPy and SciPy, dipolar sum over the spin density: 4 s on 8 vCPUs (Intel Xeon).", "r²SCAN single point with force-theorem magnetic anisotropy, continued from the converged state, 2 runs (13 atoms, 324 k-points, spin-polarised): 7.0 min (2,592-point k-mesh for the non-self-consistent bands) and 18 min (8,748-point k-mesh for the non-self-consistent bands) on 8 vCPUs (Intel Xeon).", "Together these used 3.5 vCPU-hours."]}}